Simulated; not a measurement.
{"formula": "RbBrCl", "space_group": "I4/mmm", "property": "Bader charges", "method": {"name": "r²SCAN+rVV10, with Bader's analysis of the density", "program": "our DFT code", "known_error": "In our tests on over 100 crystals, our DFT code's and VASP's mean charges of an element differed by 0.01 e in the median, and by about 0.3 e at most, in perchlorates, where our DFT code's match a calculation with all the electrons."}, "notes": ["A Bader charge is not an oxidation state: in a salt it's usually smaller, and in an alloy it also counts how the atoms share the space.", "Our own script averages the atoms' charges, and gives any maximum of the density on a bond between two like atoms of a non-metal or metalloid to those atoms.", "The remaining notes are on the crystal's structure and ground state.", "The gap of a halide in r²SCAN+rVV10 is typically 25 to 35% too narrow, by our tests."], "structure": {"cell": {"a": 4.467, "c": 21.244}, "sites": [["Rb", "4e", 0, 0, 0.1557], ["Br", "4e", 0, 0, 0.4426], ["Cl", "4e", 0, 0, 0.3097]], "relaxed_in": "r²SCAN+rVV10", "starting_structure": "a calculated one from the Alexandria database"}, "values": {"mean_charges_e": {"Rb": 0.86, "Br": -0.15, "Cl": -0.71}, "mean_basin_volumes_Å3": {"Rb": 28.0, "Br": 39.0, "Cl": 33.9}}, "ground_state": {"method": "r²SCAN+rVV10", "program": "our DFT code", "energy_above_hull_meV_per_atom": 21, "magnetic_order": "none"}, "notes_on_the_results": {"notes": ["The basins leave out 5% of the cell, where the density is under 0.001 electrons per bohr³.", "The remaining notes are on the crystal's structure and ground state.", "The crystal's relaxation began in space group C2/m with 6 atoms in the primitive cell, and ended within 0.03 Å of the higher symmetry of space group I4/mmm."]}, "run_times": {"this_property": ["Our DFT code, r²SCAN+rVV10 single point with Bader charges (6 atoms, 200 k-points): 24 s on 4 vCPUs (Intel Xeon)."]}}